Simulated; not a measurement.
{"formula": "CsLaGeS4", "space_group": "P2_1/m", "property": "spin–orbit splittings at the band edges", "method": {"name": "r²SCAN with spin–orbit coupling", "program": "dft", "known_error": "In our tests on 11 semiconductors with no atom heavier than tellurium, r²SCAN's split-off energies were typically 5% under the measured ones (in Carrier and Wei, arXiv:cond-mat/0403409), while its gaps are usually too narrow, and its spin splittings have had only one test against measurement (Sakano et al., arXiv:1205.3005)."}, "notes": ["The bands, and so the gap, were made self-consistent with spin–orbit coupling, with no atom moved.", "The crystal has an inversion, which with time reversal keeps every level twofold, so no band's spins are split.", "Coordinates of k are in the reciprocal axes of the conventional cell.", "The remaining notes are on the crystal's structure and ground state.", "The gap in r²SCAN+rVV10 is typically 20 to 30% too narrow, by our tests."], "values": {"r²SCAN_gap_without_the_coupling_eV": 2.72, "r²SCAN_gap_with_the_coupling_eV": 2.71, "valence_top_at": "Γ", "conduction_bottom_at": "zone-boundary point k = (0.5, 0, 0)", "valence_spin_splitting_meV": 0, "valence_spin_splitting_coefficient_α_eV_Å": 0, "conduction_spin_splitting_meV": 0, "conduction_spin_splitting_coefficient_α_eV_Å": 0}, "measured": ["Measured on CsLaGeS4 (orthorhombic): band gap 3.6 eV (single crystal)."], "structure": {"cell": {"a": 6.6, "b": 6.756, "c": 9.436, "beta": 108.99}, "sites": [["Cs", "2e", 0.23, 0.25, 0.4363], ["La", "2e", 0.2662, 0.25, 0.9511], ["Ge", "2e", 0.7054, 0.25, 0.8237], ["S", "2e", 0.905, 0.25, 0.0637], ["S", "2e", 0.9006, 0.25, 0.6759], ["S", "4f", 0.4855, 0.5063, 0.7895]], "relaxed_in": "r²SCAN+rVV10", "starting_structure": "a calculated one from the Alexandria database"}, "ground_state": {"method": "r²SCAN+rVV10", "program": "dft", "energy_above_hull_meV_per_atom": 0, "magnetic_order": "none"}, "notes_on_the_results": {"notes": ["Without the coupling, neither edge is a threefold level that lies clear of the other bands, so no split-off energy is given."]}, "run_times": {"this_property": ["r²SCAN single point, 2 runs (14 atoms): 12 s (24 k-points) and 28 s (96 k-points) on 4 vCPUs (Intel Xeon).", "r²SCAN single point with band energies, 2 runs (14 atoms, 24 k-points): 6 s (bands at 84 k-points) and 7 s (bands at 46 k-points) on 16 vCPUs.", "r²SCAN single point with band energies, 2 runs (14 atoms, 24 k-points, bands at 10 k-points): 16 to 17 s each on 4 vCPUs (Intel Xeon).", "r²SCAN+SOC single point with band energies (14 atoms, 24 k-points, with a search for the band edges over many further k-points): 37 s on 16 vCPUs (Intel Xeon).", "Together these used 18 vCPU-minutes."]}}